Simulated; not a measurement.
{"formula": "SrNi(CN)4·5H2O", "space_group": "C2/m", "property": "electric field gradients and quadrupole couplings", "method": {"name": "r²SCAN+rVV10", "program": "our DFT code", "known_error": "In our tests on 74 crystals, 83 quadrupole couplings of various elements lay typically 10% from the measured ones, and within 25% four times in five, though small ones can be far off."}, "notes": ["The gradients are for atoms at rest. Vzz is the tensor's principal value of largest size. A coupling is the size of eQVzz/h, for the isotope's tabulated quadrupole moment Q (Stone, IAEA, INDC(NDS)-0833, 2021). A site's number counts its element's sites in the structure's order.", "Our tests had no ²H, and no ¹⁴N in a molecule. Where water or a CH₃, NH₃ or NH₄ group turns, a measured coupling is an average, and can be far smaller.", "The remaining notes are on the crystal's structure and ground state.", "The gap in r²SCAN+rVV10 is typically 20 to 30% too narrow, by our tests."], "caution": "Some of these results are doubtful; see the notes after them.", "structure": {"cell": {"a": 10.313, "b": 15.148, "c": 6.834, "beta": 97.14}, "sites": [["Sr", "4g", 0, 0.3716, 0], ["Ni", "2a", 0, 0, 0], ["Ni", "2c", 0, 0, 0.5], ["C", "4g", 0, 0.1208, 0], ["C", "4h", 0, 0.121, 0.5], ["C", "4i", 0.173, 0, 0.4742], ["C", "4i", 0.1732, 0, 0.9655], ["O", "4i", 0.4934, 0, 0.2514], ["O", "8j", 0.1534, 0.3193, 0.3156], ["O", "8j", 0.188, 0.3232, 0.8021], ["N", "4g", 0, 0.1975, 0], ["N", "4h", 0, 0.1978, 0.5], ["N", "4i", 0.2845, 0, 0.9508], ["N", "4i", 0.2849, 0, 0.4653], ["H", "4i", 0.4165, 0, 0.3229], ["H", "4i", 0.4297, 0, 0.6496], ["H", "8j", 0.1024, 0.2789, 0.3889], ["H", "8j", 0.1902, 0.3619, 0.4124], ["H", "8j", 0.2157, 0.2641, 0.7694], ["H", "8j", 0.2693, 0.3534, 0.8428]], "relaxed_in": "r²SCAN+rVV10", "starting_structure": "a measured one from the Crystallography Open Database"}, "values": {"sites": {"Sr": {"Vzz_1e21_V_per_m2": 3.62, "asymmetry": 0.17, "isotope": "87Sr", "quadrupole_coupling_size_MHz": 26.7, "highest_NQR_line_MHz": 4.44}, "Ni1": {"Vzz_1e21_V_per_m2": -3.76, "asymmetry": 0.09, "isotope": "61Ni", "quadrupole_coupling_size_MHz": 14.7, "highest_NQR_line_MHz": 7.38}, "Ni2": {"Vzz_1e21_V_per_m2": -3.89, "asymmetry": 0.09, "isotope": "61Ni", "quadrupole_coupling_size_MHz": 15.2, "highest_NQR_line_MHz": 7.63}, "C1": {"Vzz_1e21_V_per_m2": -5.54, "asymmetry": 0.09}, "C2": {"Vzz_1e21_V_per_m2": -5.67, "asymmetry": 0.17}, "C3": {"Vzz_1e21_V_per_m2": -6.0, "asymmetry": 0.07}, "C4": {"Vzz_1e21_V_per_m2": -5.73, "asymmetry": 0.17}, "O1": {"Vzz_1e21_V_per_m2": -12.6, "asymmetry": 0.88, "isotope": "17O", "quadrupole_coupling_size_MHz": 7.79, "highest_NQR_line_MHz": 2.1}, "O2": {"Vzz_1e21_V_per_m2": -13.6, "asymmetry": 0.84, "isotope": "17O", "quadrupole_coupling_size_MHz": 8.44, "highest_NQR_line_MHz": 2.29}, "O3": {"Vzz_1e21_V_per_m2": -15.0, "asymmetry": 0.77, "isotope": "17O", "quadrupole_coupling_size_MHz": 9.28, "highest_NQR_line_MHz": 2.55}, "N1": {"Vzz_1e21_V_per_m2": -7.42, "asymmetry": 0.19, "Vzz_axis": "along b (towards a neighbouring C)", "isotope": "14N", "quadrupole_coupling_size_MHz": 3.67, "highest_NQR_line_MHz": 2.93}, "N2": {"Vzz_1e21_V_per_m2": -6.83, "asymmetry": 0.14, "Vzz_axis": "along b (towards a neighbouring C)", "isotope": "14N", "quadrupole_coupling_size_MHz": 3.37, "highest_NQR_line_MHz": 2.65}, "N3": {"Vzz_1e21_V_per_m2": -7.27, "asymmetry": 0.16, "Vzz_axis": "towards a neighbouring C", "isotope": "14N", "quadrupole_coupling_size_MHz": 3.59, "highest_NQR_line_MHz": 2.84}, "N4": {"Vzz_1e21_V_per_m2": -6.39, "asymmetry": 0.08, "Vzz_axis": "along a (towards a neighbouring C)", "isotope": "14N", "quadrupole_coupling_size_MHz": 3.16, "highest_NQR_line_MHz": 2.43}, "H1": {"Vzz_1e21_V_per_m2": 3.36, "asymmetry": 0.13, "isotope": "2H", "quadrupole_coupling_size_MHz": 0.232, "highest_NQR_line_MHz": 0.182}, "H2": {"Vzz_1e21_V_per_m2": 3.61, "asymmetry": 0.11, "isotope": "2H", "quadrupole_coupling_size_MHz": 0.249, "highest_NQR_line_MHz": 0.194}, "H3": {"Vzz_1e21_V_per_m2": 3.4, "asymmetry": 0.12, "isotope": "2H", "quadrupole_coupling_size_MHz": 0.235, "highest_NQR_line_MHz": 0.183}, "H4": {"Vzz_1e21_V_per_m2": 4.12, "asymmetry": 0.09, "isotope": "2H", "quadrupole_coupling_size_MHz": 0.285, "highest_NQR_line_MHz": 0.22}, "H5": {"Vzz_1e21_V_per_m2": 3.79, "asymmetry": 0.12, "isotope": "2H", "quadrupole_coupling_size_MHz": 0.262, "highest_NQR_line_MHz": 0.205}, "H6": {"Vzz_1e21_V_per_m2": 4.29, "asymmetry": 0.11, "isotope": "2H", "quadrupole_coupling_size_MHz": 0.296, "highest_NQR_line_MHz": 0.231}}}, "ground_state": {"method": "r²SCAN+rVV10", "program": "our DFT code", "energy_above_hull_meV_per_atom": 178, "magnetic_order": "none"}, "notes_on_the_results": {"notes": ["By Löwdin's projections, N1's p orbital along the axis of Vzz holds 1.46 electrons, and the two across it 1.17 each on average; N2's p orbital along the axis of Vzz holds 1.45 electrons, and the two across it 1.19 each on average; N3's p orbital along the axis of Vzz holds 1.45 electrons, and the two across it 1.18 each on average. These counts move charge from anions to cations, so they compare only between sites with like neighbours, and to about 0.03 electron. In our tests such counts followed large changes of a gradient, but not always those of about 10%.", "The gradient at Ni1 and Ni2 is less sure than the known error says. In our repeats of gradients over 0.3 × 10²¹ V/m² that passed our other checks, our DFT code's and VASP's sizes differed by over a quarter at 17 of 48 sites of Ni and 12 of 44 of Ir, against 4% of all others.", "Where the asymmetry is near 1, Vzz's sign and axis say little.", "The remaining notes are on the crystal's structure and ground state.", "Its volume ends 5% smaller than in the measured structure from which it began. The calculation leaves out thermal and zero-point expansion."]}, "run_times": {"this_property": ["Our DFT code, r²SCAN+rVV10 single point with electric field gradients (50 atoms, 80 k-points): 29 s on 16 vCPUs (AMD EPYC).", "Our DFT code, r²SCAN+rVV10 single point (50 atoms, 80 k-points): 34 s on 16 vCPUs (AMD EPYC).", "Together these used 17 vCPU-minutes."]}}